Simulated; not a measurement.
{"formula": "AgZnGa2", "space_group": "C2/c", "property": "orbital make-up of the electronic states", "method": {"name": "r²SCAN, with Löwdin's projections of the states", "program": "our DFT code", "known_error": "In our tests on 61 crystals, our DFT code and VASP agreed within 0.05 eV on a centre and 1 point on a share nine times in ten, but another choice of orbitals often changes a share by 10 to 60% of itself, and typically moves a centre by 0.1 eV, or by 0.3 for an early metal's d and 0.7 for a metal's p."}, "notes": ["Our DFT code projects the states on free atoms' orbitals, made orthogonal by Löwdin's method, and our own script averages over energy, so counts and shares are approximate.", "A shell's centre is the mean energy of the middle 80% of its filled states, over all its element's atoms, and its marks are the means around their 10% and 90% points. Its count includes its share of the bonds, so a formally empty shell has one too.", "In our tests against measurement (in arXiv:1505.05245 and arXiv:2007.11150), r²SCAN put the d states of Zn and Cd 1.6 to 3.2 eV too high.", "Energies are from the Fermi level, and states are counted down to −12 eV, or −17 for Zn 3d, Ga 4s and Ga 4p. A shell may have gaps between its marks, so its centre is a mean and needn't be a level. Weight in a distant band can pull a mark far out, and the centre too.", "Densities of states are of both spins, and are converged to about 5%, except beside narrow peaks and in dips. Those at the Fermi level are averaged over about 0.1 eV, so beside a steep edge they take in its tail.", "The rest of the states lies in shells that aren't named, such as most elements' outer s, or in no orbital, as between the atoms. Most metals' empty p shells aren't projected on, so their neighbours' counts and shares take in part of that weight."], "caution": "The crystal's structure or ground state is in some doubt; see the notes after the results.", "structure": {"cell": {"a": 9.222, "b": 6.751, "c": 4.696, "beta": 112.55}, "sites": [["Ag", "4e", 0, 0.1645, 0.25], ["Zn", "4e", 0, 0.5987, 0.25], ["Ga", "8f", 0.2375, 0.1125, 0.7778]], "relaxed_in": "r²SCAN", "starting_structure": "a calculated one from the Alexandria database"}, "values": {"filled_shells": {"Ag 4d": {"electrons_per_atom": 9.8, "centre_eV": -5.41, "lower_mark_eV": -6.4, "upper_mark_eV": -4.2}, "Zn 3d": {"electrons_per_atom": 10.0, "centre_eV": -7.93, "lower_mark_eV": -8.3, "upper_mark_eV": -7.4}, "Ga 4s": {"electrons_per_atom": 1.3, "centre_eV": -6.21, "lower_mark_eV": -9.9, "upper_mark_eV": -1.5}, "Ga 4p": {"electrons_per_atom": 2.4, "centre_eV": -3.91, "lower_mark_eV": -8.5, "upper_mark_eV": -0.7}}, "states_at_the_fermi_level_per_eV_per_atom": 0.26, "mean_states_per_eV_per_atom_in_ranges_from_the_fermi_level": {"−1.5 to 0 eV": 0.3, "−0.3 to 0 eV": 0.26, "0 to 0.3 eV": 0.24, "0 to 1.5 eV": 0.3}, "shares_at_the_fermi_level_percent": {"Ga 4p": 58, "Ga 4s": 16, "Ag 4d": 5, "Zn 3d": 1, "the rest": 21}, "states_at_the_fermi_level_per_eV_per_atom_of_its_element": {"Ag 4d": 0.056, "Zn 3d": 0.009, "Ga 4s": 0.08, "Ga 4p": 0.3}}, "ground_state": {"method": "r²SCAN", "program": "our DFT code", "energy_above_hull_meV_per_atom": 85, "magnetic_order": "none"}, "notes_on_the_results": {"notes": ["Within 1.5 eV of the Fermi level the density of states, per eV and atom and averaged over about 0.1 eV, is highest (0.38) at +1.40 eV. Within 1.5 eV of the Fermi level it is lowest (0.24) at +0.15 eV.", "The remaining notes are on the crystal's structure and ground state.", "The crystal's relaxation moved far from the starting structure."]}, "run_times": {"this_property": ["Our DFT code, r²SCAN single point with density of states (8 atoms, 392 k-points, 2,535-point k-mesh for the density of states): 44 s on 16 vCPUs (Intel Xeon)."]}}